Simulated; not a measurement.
{"property": "formation energy and charge levels of a defect in a 2D semiconductor or insulator", "host": "monolayer MoTe₂ (2H)", "formula": "MoTe2", "defect": "vanadium (V) on a site of Mo beside an adatom of H", "symbol": "V_Mo–H_ad", "series": ["Atoms on a site of Mo, beside an adatom of H, in monolayer MoTe₂, with what is put in changing", "Monolayers with V on the site of a cation beside H as an adatom, with the host changing"], "method": "Plane-wave PAW DFT in our DFT code, on a free-standing monolayer that repeats only in its plane, with no symmetry and no vibrations. r²SCAN+rVV10 made 132 rough relaxations in a cell of 36 sites at one k-point, from different sites, remade bonds, random moves and net spins, and from the lowest neutral shapes among 120 relaxations in the learned potential PET-MAD and in another. r²SCAN+rVV10 relaxed the lowest few at each charge in the main cell of 108 sites at Γ, and HSE06, which has no dispersion here, relaxed the lowest few of those, and each charge's shape at the next. r²SCAN+rVV10 also tried HSE06's lowest. rev-vdW-DF2 relaxed only r²SCAN+rVV10's lowest, or failing that HSE06's. Each of these three functionals has its own lattice, which is held. Forces were brought under 0.025 eV/Å. The charges from −2 to +2 were tried. The screened hybrid is a single point on HSE06's structure. It is r²SCAN with a share of exact exchange that follows the sheet's calculated screening, from 5% at short range to 100% at long range. Spin–orbit coupling is only in the values that name it, which are single points with any moment along the normal. Each listed charge's lowest state in the main cell was tested by our DFT code's search for lower electronic states. A charged cell is corrected to a lone defect by our own form of the dielectric-slab correction (after Komsa and others, Phys. Rev. X 4, 031044), with r²SCAN+rVV10's static polarisabilities and the far atoms' potentials.", "lab_check_and_known_error": "This kind missed its lab check for levels, sites and ionisation energies, and passed it for the type of doping. The levels were measured by tunnelling in Mo and W dichalcogenides on substrates, while these sheets are free, and are themselves uncertain by 0.1 to 0.35 eV. With spin–orbit shifts added, HSE06's one-electron levels missed 21 measured depths by 0.30 eV on average (14% of the gap, against a mark of 10%), mostly by being shallower, and ordered 87% of clearly different pairs rightly. Its charge transition levels missed 12 by 0.29 eV (15%), the screened hybrid's by 0.27 (14%), and both ordered only 55% rightly. HSE06 had the measured type of doping in 24 of 26 cases, and the site, shape or spin in 10 of 14, some of them measured on thicker crystals, and two hosts' ionisation energies missed by 3% on average. Before doubtful measurements were set aside those were 25 of 29, 10 of 15 and, for three hosts, 6%. No formation energy was checked against a measurement. In r²SCAN+rVV10, and mostly in Mo and W dichalcogenides, a cell about twice as large moved formation energies and levels by 0.02 eV on average (under 1% of the mean energy or gap), though a shallow carrier's can move by 0.2. In that functional VASP repeated 49 formation energies to 0.02 eV on average (0.7% of their mean size), and 99 levels to under 0.01 eV (0.3% of the gap). In 59 cases from across this kind, a search with three times the starts found an HSE06 state that was over 0.1 eV lower (4% of a typical gap) at 10 of 195 charges, by up to 0.85 eV, though at none in a Mo or W dichalcogenide.", "definitions": "A defect counts as named while its guests stay near their sites and no other atom leaves its own by most of a bond. Other defects of the same atoms, such as swaps, weren't searched in full. Charge transition levels are thermodynamic, between the lowest shapes and spins found at each charge, and include the weakly screened energy of charging a sheet in vacuum. Of the band gaps, only the screened hybrid's and G₀W₀'s have that energy too, so a level just beyond another method's edge (a negative depth) can be inside a free sheet's gap. The screened hybrid's depths can be a few tenths of an eV too large, as its gap is mostly wider than G₀W₀'s and lacks spin–orbit coupling. A substrate or a dielectric would narrow the gap, and make donors and acceptors shallower. A carrier spreads over the cell if its mean weight on the outer half of the atoms is over 60% of that on all. A charge that is only such a carrier isn't counted, and a method that doesn't hold a charge has no value for its levels. A defect that is positive at mid-gap acts as a donor, and one that is negative as an acceptor, while a neutral one may still be a deep trap. There two charges are given where a level lies within 0.1 eV, and a neutral defect's spread carrier counts as given up. The screening length is 2π times the in-plane polarisability. One-electron levels are Kohn–Sham eigenvalues above that method's valence band, aligned by the far atoms with no charge correction. They're among the ten bands on either side of the last filled one, less those that spread over the cell. Without spin or spin–orbit coupling each holds two electrons. HSE06's solid reservoirs have r²SCAN+rVV10's cells, which are scaled to its own minimum unless they hold layers, chains or molecules. In a limit that is rich in one of the host's elements, the monolayer sets the other's, and no further compound is considered. A method in which the monolayer is unstable against its elements has no such limits. Heights count from the bent sheet, and nearest atoms are in Å from the defect's middle, with z along the normal. Moments are Hirshfeld's. A small v is a vacancy.", "notes": ["HSE06 suits metals poorly, so its formation energies that rest on metallic vanadium are less sure, though the levels don't rest on that. In HSE06, r²SCAN+rVV10 and rev-vdW-DF2 that metal has a cohesion of about 3.5, 4.9 and 5.6 eV an atom.", "In HSE06 and r²SCAN+rVV10 neutral V_Mo–H_ad is metastable, since the same atoms are lower as another defect, which is described at the end. No barrier between them was calculated, and no other neutral value is of that form.", "V_Mo–H_ad(+1) is counted, in r²SCAN+rVV10 and the runs that start from it, with another shape. There: One V lies 0.07 Å along the normal from a site of Mo, with 1 H at 1.70 Å, 6 Te at 2.70 (×3) and 2.76 (×3) Å and 6 Mo at 3.55 (×2), 3.58 (×2) and 3.61 (×2) Å. One H lies 1.77 Å along the normal from a site of Mo, with 1 V at 1.70 Å. The V and the H are 1.70 Å apart.", "V_Mo–H_ad(0) has opposed moments in HSE06, which favours them, so it may be a broken-symmetry stand-in for the true spin state. Its largest moment is 1.2 μB there, and 0.0 in r²SCAN+rVV10.", "V_Mo–H_ad(0) ended with other moments in the screened hybrid than it started with.", "V_Mo–H_ad(-1) is counted, in r²SCAN+rVV10 and the runs that start from it, with another shape. There: One V lies 0.06 Å along the normal and 0.17 Å sideways from a site of Mo, with 1 H at 1.72 Å, 6 Te at 2.66, 2.72, 2.74 (×2), 2.76 and 2.79 Å and 4 Mo at 3.45, 3.47, 3.55 and 3.62 Å. One H lies 1.77 Å along the normal and 0.37 Å sideways from a site of Mo, with 1 V at 1.72 Å and 1 Te at 2.00 Å. The V and the H are 1.73 Å apart.", "V_Mo–H_ad(-1) has opposed moments in HSE06, which favours them, so it may be a broken-symmetry stand-in for the true spin state. Its largest moment is 1.7 μB there, and 1.1 in r²SCAN+rVV10.", "V_Mo–H_ad(-1) ended with another shape in rev-vdW-DF2 than it started with.", "V_Mo–H_ad(-2) has opposed moments in HSE06, which favours them, so it may be a broken-symmetry stand-in for the true spin state. Its largest moment is 1.9 μB there, and 1.7 in r²SCAN+rVV10.", "In HSE06 the level to the charge +2 lies well inside the valence band, and isn't listed.", "In the screened hybrid the charge +1 is stable over less than 0.15 eV, which is within the method's error."], "host_values": {"lattice_constants_Å": {"HSE06": [3.512], "r²SCAN+rVV10": [3.54], "rev-vdW-DF2": [3.538]}, "bonds_in_HSE06_Å": {"Mo–Te": [2.7]}, "band_gap_eV": {"HSE06": 1.57, "screened hybrid": 1.9, "r²SCAN+rVV10": 1.17, "rev-vdW-DF2": 1.11, "r²SCAN+rVV10 with spin–orbit coupling": 1.04, "G₀W₀ from r²SCAN, on HSE06's structure": 1.67}, "valence_band_from_the_vacuum_eV": {"HSE06": -5.22, "screened hybrid": -5.4, "r²SCAN+rVV10": -5.08, "rev-vdW-DF2": -5.08, "r²SCAN+rVV10 with spin–orbit coupling": -4.95}, "static_screening_length_in_r²SCAN+rVV10_Å": 67.6, "carriers_trapped_by_the_perfect_sheet": {"about": "In the same cells and methods, the sheet with no defect was searched for a pair of holes or of electrons that traps itself, from joined atoms and broken bonds, and in HSE06 for a single carrier, from a few distortions. A positive depth means that they are lower trapped than in the band, and a negative one that the state is metastable. No barrier to trapping was calculated, and none of this was checked against a measurement.", "states": [{"carriers": "an electron", "structure_in_HSE06": "No bond is made or broken. The largest moment is 0.78 μB, on Mo.", "transition": "(0/-1)", "below_the_conduction_band_eV": {"HSE06": -0.06, "screened hybrid": 0.02}}, {"carriers": "two electrons", "structure_in_HSE06": "No bond is made or broken. The largest moment is 0.80 μB, on Mo.", "transition": "(0/-2)", "below_the_conduction_band_eV": {"HSE06": -0.33, "screened hybrid": -0.24}}]}, "formation_energy_eV_per_formula_unit": {"HSE06": -1.0, "r²SCAN+rVV10": -0.66, "rev-vdW-DF2": -0.53}}, "formation_energy_when_neutral_eV": {"caution": "Some of these results are doubtful; see the notes after them.", "from non-magnetic bcc V, H₂ gas and bcc Mo": {"HSE06": 0.6, "r²SCAN+rVV10": 0.59, "rev-vdW-DF2": 0.63}, "on the two limits": "They are lower bounds, since a guest's own compounds with the host's elements may form first, which can raise them by several eV.", "Mo-rich, with V from non-magnetic bcc V and H from H₂ gas": {"HSE06": 0.6, "r²SCAN+rVV10": 0.59, "rev-vdW-DF2": 0.63}, "Te-rich, with V from non-magnetic bcc V and H from H₂ gas": {"HSE06": -0.4, "r²SCAN+rVV10": -0.07, "rev-vdW-DF2": 0.1}, "notes_on_the_results": {"caution": ["At the charge 0 the same atoms were 0.9 eV lower as another defect, in HSE06, which isn't counted."]}}, "energy_to_part_it_into_its_two_neutral_defects_eV": {"HSE06": 1.04, "r²SCAN+rVV10": 1.06, "rev-vdW-DF2": 1.08}, "charge_with_the_Fermi_level_at_mid_gap": {"HSE06": "0", "screened hybrid": "0", "r²SCAN+rVV10": "0", "rev-vdW-DF2": "0"}, "charges_stable_within_the_gap": {"HSE06": [0, -1], "screened hybrid": [1, 0, -1]}, "charge_transition_levels": [{"transition": "(+1/0)", "caution": "Some of these results are doubtful; see the notes after them.", "from_the_vacuum_eV": {"HSE06": -5.26, "screened hybrid": -5.28, "r²SCAN+rVV10": -5.25}, "above_the_valence_band_eV": {"HSE06": -0.05, "screened hybrid": 0.12, "r²SCAN+rVV10": -0.18}, "below_the_conduction_band_eV": {"HSE06": 1.62, "screened hybrid": 1.78, "r²SCAN+rVV10": 1.35}, "notes_on_the_results": {"caution": ["At the charge +1, r²SCAN+rVV10 has another shape or spin than HSE06, and rev-vdW-DF2 starts from that. At the charge +1 the same atoms were 1.0 eV lower as another defect, in r²SCAN+rVV10's rough search, which isn't counted. At the charge 0 the same atoms were 0.9 eV lower as another defect, in HSE06, which isn't counted."]}}, {"transition": "(0/-1)", "caution": "Some of these results are doubtful; see the notes after them.", "from_the_vacuum_eV": {"HSE06": -4.07, "screened hybrid": -3.79, "r²SCAN+rVV10": -3.8, "rev-vdW-DF2": -3.78, "r²SCAN+rVV10 with spin–orbit coupling": -3.79}, "above_the_valence_band_eV": {"HSE06": 1.15, "screened hybrid": 1.61, "r²SCAN+rVV10": 1.28, "rev-vdW-DF2": 1.3, "r²SCAN+rVV10 with spin–orbit coupling": 1.16}, "below_the_conduction_band_eV": {"HSE06": 0.42, "screened hybrid": 0.29, "r²SCAN+rVV10": -0.1, "rev-vdW-DF2": -0.19, "r²SCAN+rVV10 with spin–orbit coupling": -0.12}, "notes_on_the_results": {"caution": ["At the charge -1, r²SCAN+rVV10 has another shape or spin than HSE06, and rev-vdW-DF2 starts from that. At the charge 0 the same atoms were 0.9 eV lower as another defect, in HSE06, which isn't counted. At the charge -1 the same atoms were 0.9 eV lower as another defect, in r²SCAN+rVV10's rough search, which isn't counted."]}}, {"transition": "(-1/-2)", "caution": "Some of these results are doubtful; see the notes after them.", "from_the_vacuum_eV": {"HSE06": -3.41, "screened hybrid": -3.26, "r²SCAN+rVV10": -3.24, "rev-vdW-DF2": -2.98, "r²SCAN+rVV10 with spin–orbit coupling": -3.22}, "above_the_valence_band_eV": {"HSE06": 1.81, "screened hybrid": 2.14, "r²SCAN+rVV10": 1.84, "rev-vdW-DF2": 2.1, "r²SCAN+rVV10 with spin–orbit coupling": 1.73}, "below_the_conduction_band_eV": {"HSE06": -0.24, "screened hybrid": -0.24, "r²SCAN+rVV10": -0.66, "rev-vdW-DF2": -0.99, "r²SCAN+rVV10 with spin–orbit coupling": -0.69}, "notes_on_the_results": {"caution": ["In HSE06 and the screened hybrid the perfect sheet's own level for trapped electrons is deeper than this one or within 0.2 eV of it, so in this step the defect holds them little better, if at all. At the charge -1, r²SCAN+rVV10 has another shape or spin than HSE06, and rev-vdW-DF2 starts from that. At the charge -1 the same atoms were 0.9 eV lower as another defect, in r²SCAN+rVV10's rough search, which isn't counted. At the charge -2 the same atoms were 0.8 eV lower as another defect, in r²SCAN+rVV10's rough search, which isn't counted."]}}], "agreement_of_the_methods": "HSE06, r²SCAN+rVV10 and rev-vdW-DF2 agree on the sign of the formation energy from the elements, and span 0.04 eV, or 6% of the largest. HSE06, screened hybrid, r²SCAN+rVV10 and rev-vdW-DF2 agree on its charge at mid-gap. From the vacuum, the 3 functionals' (+1/0) levels span 0.03 eV, or 2% of HSE06's gap. From the vacuum, the 4 functionals' (0/-1) levels span 0.29 eV, or 18% of HSE06's gap. From the vacuum, the 4 functionals' (-1/-2) levels span 0.43 eV, or 27% of HSE06's gap.", "states": [{"charge": 1, "method": "HSE06", "net_spin_μB": 1, "structure": "One V lies on a site of Mo, with 6 Te at 2.64, 2.66, 2.70 (×3) and 2.71 Å and 6 Mo at 3.51, 3.54, 3.58 (×2) and 3.59 (×2) Å. One H lies 0.03 Å beyond the sheet's outer plane of atoms, in line with a site of Mo along the normal, with 1 Mo at 1.73 Å. The V and the H are 3.91 Å apart.", "largest_moments_μB": ["V 1.43", "Mo 0.28", "Mo 0.27", "Mo -0.25", "Mo -0.24", "Mo -0.11", "Mo -0.10"], "Bader_charges_e": ["V +1.07", "H -0.21"], "one_electron_levels_in_the_gap_eV": {"HSE06": ["1.25: up, empty, 51% on Mo, 29% on V, 19% on Te", "1.44: up, empty, 64% on Mo, 24% on Te, 11% on V", "1.50 (×2): up, empty, 52% on Mo, 26% on Te, 20% on V", "0.57: down, empty, 63% on Mo, 28% on Te, 9% on V", "1.44: down, empty, 78% on Mo, 20% on Te"]}, "charge_correction_eV": 0.63, "nearest_atoms": ["V 1.73 0.03 0.05", "H -1.73 -0.03 1.87", "Mo -1.78 0.03 0.14", "Te 0.14 -1.05 1.85", "Te -3.66 -1.05 1.85", "Te -1.79 2.19 1.85", "Te -0.01 -0.97 -1.69", "Te 3.49 -1.00 -1.73", "Te 1.72 2.06 -1.72", "Te 1.75 2.08 1.80", "Te 3.54 -1.01 1.77", "Mo -0.01 -3.05 0.05", "Mo -0.05 3.12 0.05", "Mo 3.50 -3.08 0.02", "Mo 3.50 3.15 0.02", "Mo 5.32 -0.01 0.01", "Mo -3.54 -3.04 0.05", "Mo -5.32 0.03 0.05", "Te -1.78 -4.06 1.83", "Mo -3.56 3.08 0.05", "Te -3.52 -0.98 -1.70", "Te -1.79 2.05 -1.70", "Te -5.33 2.07 1.83"], "next_states_found": [{"higher_by_eV": {"HSE06": 0.01}, "net_spin_μB": 1, "structure": "One V lies 0.08 Å along the normal from a site of Mo, with 1 H at 1.72 Å, 6 Te at 2.67, 2.71 (×2), 2.74 (×2) and 2.77 Å and 6 Mo at 3.49 (×2), 3.57 (×2) and 3.62 (×2) Å. One H lies 1.79 Å along the normal and 0.22 Å sideways from a site of Mo, with 1 V at 1.72 Å and 1 Te at 1.96 Å. The V and the H are 1.72 Å apart."}, {"higher_by_eV": {"HSE06": 0.34}, "net_spin_μB": 3, "structure": "One V lies 0.26 Å sideways from a site of Mo, with 6 Te at 2.63 (×2), 2.70, 2.72 (×2) and 2.79 Å and 3 Mo at 3.32, 3.42 and 3.46 Å. One H lies 1.38 Å beyond the sheet's outer plane of atoms, in line with a site of Te along the normal, with 1 Te at 1.68 Å. Of the host's atoms, these have drawn together: Te–Te from 3.57 to 3.11 Å. The V and the H are 4.00 Å apart."}]}, {"charge": 0, "method": "HSE06", "net_spin_μB": 0, "structure": "One V lies 0.06 Å along the normal from a site of Mo, with 1 H at 1.71 Å, 6 Te at 2.69 (×3) and 2.75 (×3) Å and 6 Mo at 3.56 Å. One H lies 1.78 Å along the normal from a site of Mo, with 1 V at 1.71 Å. The V and the H are 1.71 Å apart.", "largest_moments_μB": ["V 1.17", "Mo -0.17", "Mo -0.17", "Mo -0.16", "Mo -0.16", "Mo -0.16", "Mo -0.16"], "Bader_charges_e": ["V +1.07", "H -0.25"], "one_electron_levels_in_the_gap_eV": {"HSE06": ["1.46: up, empty, 65% on Mo, 17% on Te, 17% on V", "0.06 (×2): down, filled, 71% on Mo, 24% on Te"], "r²SCAN+rVV10 with spin–orbit coupling": []}, "nearest_atoms": ["V 0.00 0.01 0.11", "H 0.00 -0.01 1.82", "Te -1.86 -1.05 1.83", "Te 1.86 -1.05 1.82", "Te 0.00 2.15 1.82", "Te 0.00 2.02 -1.69", "Te -1.73 -0.98 -1.69", "Te 1.74 -0.98 -1.69", "Mo -1.77 -3.06 0.04", "Mo 1.78 -3.07 0.04", "Mo 1.79 3.09 0.04", "Mo -1.78 3.09 0.04", "Mo 3.56 0.03 0.04", "Mo -3.56 0.03 0.04", "Te 0.00 -4.06 1.83", "Te -3.53 2.06 1.83", "Te 3.54 2.06 1.83"], "next_states_found": [{"higher_by_eV": {"HSE06": 0.06}, "net_spin_μB": 0, "structure": "One V lies on a site of Mo, with 6 Te at 2.64, 2.67 (×2) and 2.69 (×3) Å and 6 Mo at 3.54 (×3), 3.56 (×2) and 3.58 Å. One H lies 0.02 Å beyond the sheet's outer plane of atoms, in line with a site of Mo along the normal, with 1 Mo at 1.73 Å. The V and the H are 3.93 Å apart. Its moments are opposed (a broken-symmetry state), so this isn't a true gap between multiplets."}, {"higher_by_eV": {"HSE06": 0.2}, "net_spin_μB": 0, "structure": "One V lies 0.16 Å sideways from a site of Mo, with 6 Te at 2.61, 2.65 (×4) and 2.71 Å and 4 Mo at 3.41 (×2) and 3.51 (×2) Å. One H lies 1.39 Å beyond the sheet's outer plane of atoms, in line with a site of Te along the normal, with 1 Te at 1.68 Å. Of the host's atoms, these have drawn together: Te–Te from 3.57 to 3.15 Å. The V and the H are 3.88 Å apart."}]}, {"charge": -1, "method": "HSE06", "net_spin_μB": 1, "structure": "One V lies 0.27 Å sideways from a site of Mo, with 6 Te at 2.63 (×2), 2.67, 2.71 (×2) and 2.78 Å and 3 Mo at 3.32, 3.41 and 3.45 Å. One H lies 1.36 Å beyond the sheet's outer plane of atoms, in line with a site of Te along the normal, with 1 Te at 1.68 Å. Of the host's atoms, these have drawn together: Te–Te from 3.57 to 3.11 Å. The V and the H are 3.98 Å apart.", "largest_moments_μB": ["V 1.66", "Mo 0.73", "Mo -0.61", "Mo -0.40", "Mo -0.26", "Mo 0.12", "Mo -0.08"], "Bader_charges_e": ["V +1.09", "H -0.21"], "one_electron_levels_in_the_gap_eV": {"HSE06": ["0.30: up, filled, 59% on Mo, 31% on Te, 10% on V", "1.55: up, empty, 61% on Mo, 23% on Te, 16% on V", "0.29: down, filled, 62% on Mo, 33% on Te"], "r²SCAN+rVV10 with spin–orbit coupling": ["0.00: filled", "0.19: filled", "0.67: filled"]}, "charge_correction_eV": 0.63, "nearest_atoms": ["V 1.10 0.55 0.02", "H -1.10 -0.55 3.15", "Te -0.92 -0.42 1.47", "Te -0.92 -0.42 -1.63", "Te 2.66 -0.49 -1.82", "Te 2.68 -0.50 1.84", "Te 0.82 2.59 -1.74", "Te 0.83 2.61 1.77", "Mo 4.41 0.50 0.01", "Mo 2.59 -2.52 0.01", "Mo 2.62 3.65 0.01", "Mo -0.96 3.71 0.01", "Te -2.72 -3.53 1.82", "Mo -0.96 -2.65 0.01", "Te -4.53 -0.50 1.86", "Mo -2.93 0.56 0.01", "Te -2.70 2.61 1.79", "Te 0.85 -3.53 1.81"], "next_states_found": [{"higher_by_eV": {"HSE06": 0.05}, "net_spin_μB": 1, "structure": "One V lies 0.17 Å sideways from a site of Mo, with 1 H at 1.82 Å, 6 Te at 2.65 (×2), 2.72 (×2), 2.83 and 2.90 Å and 4 Mo at 3.40, 3.42, 3.55 and 3.61 Å. One H lies 1.65 Å along the normal and 0.63 Å sideways from a site of Mo, with 1 V at 1.82 Å and 2 Te at 1.90 and 1.99 Å. The V and the H are 1.82 Å apart. Its moments are opposed (a broken-symmetry state), so this isn't a true gap between multiplets."}, {"higher_by_eV": {"HSE06": 0.22}, "net_spin_μB": 3, "structure": "One V lies 0.30 Å sideways from a site of Mo, with 6 Te at 2.62 (×2), 2.68, 2.73 (×2) and 2.79 Å and 3 Mo at 3.27, 3.37 and 3.47 Å. One H lies 1.36 Å beyond the sheet's outer plane of atoms, in line with a site of Te along the normal, with 1 Te at 1.69 Å. Of the host's atoms, these have drawn together: Te–Te from 3.57 to 3.10 Å. The V and the H are 3.98 Å apart."}]}, {"charge": -2, "method": "HSE06", "net_spin_μB": 2, "structure": "One V lies 0.29 Å sideways from a site of Mo, with 6 Te at 2.69 (×4), 2.70 and 2.82 Å and 4 Mo at 3.36 (×2) and 3.63 (×2) Å. One H lies 1.34 Å beyond the sheet's outer plane of atoms, in line with a site of Te along the normal, with 1 Te at 1.69 Å. Of the host's atoms, these have drawn together: Te–Te from 3.57 to 3.08 Å. The V and the H are 4.02 Å apart.", "largest_moments_μB": ["V 1.93", "Mo 0.75", "Mo 0.75", "Mo -0.59", "Mo -0.59", "Mo -0.15", "Mo 0.07"], "Bader_charges_e": ["V +1.09", "H -0.23"], "one_electron_levels_in_the_gap_eV": {"HSE06": ["0.13: up, filled, 63% on Mo, 27% on Te, 9% on V", "0.41: up, filled, 47% on Mo, 33% on Te, 20% on V", "0.44: up, filled, 59% on Mo, 25% on Te, 16% on V", "0.12: down, filled, 72% on Mo, 24% on Te", "0.19: down, filled, 63% on Mo, 32% on Te, 5% on V", "0.47: down, filled, 60% on Mo, 37% on Te"], "r²SCAN+rVV10 with spin–orbit coupling": ["0.03: filled", "0.09: filled", "0.17: filled", "0.39: filled", "0.61 (×2): filled"]}, "charge_correction_eV": 2.58, "nearest_atoms": ["V 1.10 0.64 0.02", "H -1.10 -0.64 3.13", "Te -0.88 -0.51 1.46", "Te -0.88 -0.51 -1.62", "Te 0.88 2.61 -1.79", "Te 2.69 -0.54 -1.79", "Te 0.88 2.62 1.82", "Te 2.71 -0.55 1.81", "Mo 4.46 0.50 0.01", "Mo 2.66 3.61 0.01", "Mo -0.88 3.68 0.01", "Mo 2.74 -2.60 0.01", "Te -2.74 -3.62 1.86", "Te -4.50 -0.57 1.86", "Mo -1.06 -2.75 0.01", "Mo -2.91 0.46 0.01", "Te 0.88 -3.54 1.76", "Te -2.63 2.53 1.76", "Te 4.38 2.53 1.78", "Te 4.38 2.53 -1.77"], "next_states_found": [{"higher_by_eV": {"HSE06": 0.06}, "net_spin_μB": 2, "structure": "One V lies 0.17 Å along the normal and 0.47 Å sideways from a site of Mo, with 6 Te at 2.61, 2.64, 2.67, 2.73 (×2) and 3.29 Å and 3 Mo at 3.18, 3.29 and 3.46 Å. One H lies 1.29 Å beyond the sheet's outer plane of atoms, leaning from its nearest atom, with 1 Te at 1.70 Å. The V and the H are 4.99 Å apart. Its moments are opposed (a broken-symmetry state), so this isn't a true gap between multiplets."}, {"higher_by_eV": {"HSE06": 0.16}, "net_spin_μB": 0, "structure": "One V lies 0.27 Å sideways from a site of Mo, with 6 Te at 2.67 (×2), 2.69 (×3) and 2.82 Å and 4 Mo at 3.37, 3.39, 3.61 and 3.67 Å. One H lies 1.35 Å beyond the sheet's outer plane of atoms, in line with a site of Te along the normal, with 1 Te at 1.69 Å. Of the host's atoms, these have drawn together: Te–Te from 3.57 to 3.08 Å. The V and the H are 4.01 Å apart. Its moments are opposed (a broken-symmetry state), so this isn't a true gap between multiplets."}]}], "lowest_neutral_shapes_of_the_search": [{"method": "r²SCAN+rVV10, roughly, in the small cell", "above_the_lowest_eV": 0.0, "net_spin_μB": 0, "structure": "One V lies 0.05 Å along the normal from a site of Mo, with 1 H at 1.70 Å, 6 Te at 2.69 (×3), 2.74 (×2) and 2.77 Å and 6 Mo at 3.56 (×4) and 3.59 (×2) Å. One H lies 1.75 Å along the normal and 0.12 Å sideways from a site of Mo, with 1 V at 1.70 Å. The V and the H are 1.70 Å apart."}, {"method": "r²SCAN+rVV10, roughly, in the small cell", "above_the_lowest_eV": 0.08, "net_spin_μB": 0, "structure": "One V lies on a site of Mo, with 6 Te at 2.65 and 2.68 (×5) Å and 6 Mo at 3.56 (×3) and 3.58 (×3) Å. One H lies 0.01 Å beyond the sheet's outer plane of atoms, in line with a site of Mo along the normal, with 1 Mo at 1.73 Å. The V and the H are 4.01 Å apart."}, {"method": "r²SCAN+rVV10, roughly, in the small cell", "above_the_lowest_eV": 0.2, "net_spin_μB": 0, "structure": "One V lies 0.14 Å sideways from a site of Mo, with 6 Te at 2.63, 2.67 (×4) and 2.74 Å and 4 Mo at 3.45 (×2) and 3.54 (×2) Å. One H lies 1.40 Å beyond the sheet's outer plane of atoms, in line with a site of Te along the normal, with 1 Te at 1.69 Å. The V and the H are 3.92 Å apart."}, {"method": "r²SCAN+rVV10, roughly, in the small cell", "above_the_lowest_eV": 0.68, "net_spin_μB": 2, "structure": "One V lies 0.06 Å along the normal and 0.22 Å sideways from a site of Mo, with 1 H at 1.74 Å, 6 Te at 2.63, 2.73, 2.75 (×2), 2.77 and 2.82 Å and 4 Mo at 3.37, 3.39, 3.55 and 3.62 Å. One H lies 1.77 Å along the normal and 0.47 Å sideways from a site of Mo, with 1 V at 1.74 Å and 1 Te at 1.92 Å. The V and the H are 1.74 Å apart."}], "the_same_neutral_atoms_as_another_defect": {"lower_by_eV": {"HSE06": 0.93, "r²SCAN+rVV10": 0.84}, "method": "HSE06", "net_spin_μB": 0, "structure": "One V lies on a site of Mo, with 1 H at 2.11 Å, 6 Te at 2.70 Å and 6 Mo at 3.48 (×2), 3.55 (×2) and 3.58 (×2) Å. One H lies in the sheet's middle plane, in a hollow, with 2 Mo at 1.94 Å and 1 V at 2.11 Å. The V and the H are 2.12 Å apart."}, "run_times": ["r²SCAN+rVV10 single point in our DFT code (36 atoms): 14 s on 4 vCPUs (AMD EPYC).", "r²SCAN+rVV10 rough relaxations of the search, up to eight in turn, in our DFT code, 22 runs (37 atoms): 99 to 2,697 s each on 4 vCPUs (AMD EPYC, Intel Xeon).", "relaxations with a learned potential, and not DFT (37 atoms): 8 s on one shared H100.", "relaxations with the learned potential PET-MAD, and not DFT (37 atoms): 62 s on 16 vCPUs (Intel Xeon).", "r²SCAN+rVV10 single point in our DFT code, 6 runs (108 to 109 atoms): 46 to 457 s each on 16 vCPUs (AMD EPYC, Intel Xeon).", "r²SCAN+rVV10 relaxation in our DFT code, 29 runs (109 atoms): 142 to 1,410 s each on 16 vCPUs (AMD EPYC, Intel Xeon, Intel Xeon 6975P-C, Intel Xeon Platinum 8488C).", "HSE06 single point in our DFT code (108 atoms): 408 s on 16 vCPUs (AMD EPYC).", "HSE06 relaxation in our DFT code, 20 runs (109 atoms): 297 to 6,356 s each on 16 vCPUs (AMD EPYC, AMD EPYC 9755, Intel Xeon).", "HSE06 relaxation in our DFT code, 9 runs (109 atoms): 25 to 70 s each on one H100.", "r²SCAN+rVV10 search for a lower electronic state in our DFT code, in which at least one calculation stopped for want of memory, 3 runs (109 atoms): 283 to 821 s each on 16 vCPUs (AMD EPYC, Intel Xeon).", "r²SCAN+rVV10 search for a lower electronic state in our DFT code (109 atoms): 419 s on 60 vCPUs (Intel Xeon).", "HSE06 search for a lower electronic state in our DFT code, in which at least one calculation stopped for want of memory (109 atoms): 1,737 s on 16 vCPUs (AMD EPYC).", "HSE06 search for a lower electronic state in our DFT code (109 atoms): 9,878 s on 60 vCPUs (Intel Xeon).", "HSE06 search for a lower electronic state in our DFT code, 9 runs (109 atoms): 98 to 235 s each on one H100.", "screened hybrid single point in our DFT code (108 atoms): 43 s on one H200.", "screened hybrid single point with a search for a lower electronic state in our DFT code, 5 runs (109 atoms): 179 to 330 s each on one H100.", "rev-vdW-DF2 single point in our DFT code (108 atoms): 52 s on 16 vCPUs (AMD EPYC).", "rev-vdW-DF2 relaxation with a search for a lower electronic state in our DFT code, 5 runs (109 atoms): 100 to 411 s each on 16 vCPUs (AMD EPYC).", "r²SCAN+rVV10 search for a lower electronic state in our DFT code, 6 runs (109 atoms): 544 to 2,498 s each on 16 vCPUs (AMD EPYC, Intel Xeon).", "r²SCAN+rVV10 spin–orbit single point in our DFT code (108 atoms): 17 s on one H100.", "r²SCAN+rVV10 spin–orbit single point with a search for a lower electronic state in our DFT code, 4 runs (109 atoms): 29 to 81 s each on one H100.", "r²SCAN+rVV10 search for a lower electronic state in our DFT code, 2 runs (109 atoms): 37 to 68 s each on one H100."]}